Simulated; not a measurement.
{"formula": "VFeP", "space_group": "Pnma", "property": "Bader charges", "method": {"name": "r²SCAN, with Bader's analysis of the density", "program": "our DFT code", "known_error": "In our tests on over 100 crystals, our DFT code's and VASP's mean charges of an element differed by 0.01 e in the median, and by about 0.3 e at most, in perchlorates, where our DFT code's match a calculation with all the electrons."}, "notes": ["A Bader charge is not an oxidation state: in a salt it's usually smaller, and in an alloy it also counts how the atoms share the space.", "Our own script averages the atoms' charges, and gives any maximum of the density on a bond between two like atoms of a non-metal or metalloid to those atoms.", "Electrons between the atoms, as in an electride, count as an atom's unless the density has a maximum there."], "caution": "The crystal's structure or ground state is in some doubt; see the notes after the results.", "values": {"mean_charges_e": {"V": 1.19, "Fe": -0.03, "P": -1.16}, "mean_basin_volumes_Å3": {"V": 9.3, "Fe": 10.2, "P": 14.3}}, "structure": {"cell": {"a": 5.855, "b": 3.486, "c": 6.623}, "sites": [["V", "4c", 0.0234, 0.25, 0.1761], ["Fe", "4c", 0.1428, 0.25, 0.5628], ["P", "4c", 0.2707, 0.25, 0.8782]], "relaxed_in": "r²SCAN", "starting_structure": "a calculated one from the Materials Project"}, "ground_state": {"method": "r²SCAN", "program": "our DFT code", "energy_above_hull_meV_per_atom": 0, "magnetic_order": "antiferromagnetic"}, "notes_on_the_results": {"notes": ["The remaining notes are on the crystal's structure and ground state.", "Learned potentials relaxed some other structures of this formula and put them higher, and DFT didn't calculate them, so one may still be lower.", "DFT often gives a metal weak moments that the real one lacks, so this one's may not be real."]}, "run_times": {"this_property": ["Our DFT code, r²SCAN single point with Bader charges (12 atoms, 600 k-points, spin-polarised): 2.1 min on 16 vCPUs (AMD EPYC)."]}}